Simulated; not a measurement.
{"formula": "BiAuS2", "space_group": "P1", "property": "effective masses", "method": {"name": "r²SCAN+rVV10 without spin–orbit coupling or phonons, as the bare bands' conductivity masses, averaged over each edge's carriers at 300 K", "program": "The DFT code and BoltzTraP2 26.3.1", "known_error": "Without spin–orbit coupling, masses in compounds of Tl, Pb, Bi, Po or At can be far off, and in our tests on two lead chalcogenides were about four times the measured ones or more."}, "notes": ["A carrier's mass is the harmonic mean over directions.", "The distance to the next band is the least at one k-point, among the states within 0.1 eV of the edge.", "Spin–orbit coupling on its heavy atoms can change the masses markedly.", "Coordinates of k are in the reciprocal axes of the conventional cell.", "The remaining notes are on the crystal's structure and ground state.", "Without spin–orbit coupling, the gap in r²SCAN+rVV10 of a compound of Pb, Bi or Po can be far wider than the real one, as it is in PbTe and Bi₂Te₃.", "With spin–orbit coupling a gap in r²SCAN+rVV10 is usually too narrow, so it needn't be nearer the real one than the gap without."], "caution": "Some of these results are doubtful; see the notes after them.", "structure": {"cell": {"a": 3.979, "b": 7.441, "c": 8.081, "alpha": 68.13, "beta": 76.21, "gamma": 81.8}, "sites": [["Bi", "1a", 0, 0, 0], ["Bi", "1a", 0.1953, 0.2134, 0.5029], ["Au", "1a", 0.355, 0.5788, 0.7405], ["Au", "1a", 0.6776, 0.5006, 0.1768], ["S", "1a", 0.0301, 0.8614, 0.727], ["S", "1a", 0.464, 0.7897, 0.208], ["S", "1a", 0.5652, 0.2731, 0.7488], ["S", "1a", 0.8242, 0.1712, 0.2737]], "relaxed_in": "r²SCAN+rVV10", "starting_structure": "a calculated one from the Alexandria database"}, "values": {"electron_mass_mₑ": 0.37, "electron_masses_by_direction_mₑ": {"at 6° from a": 0.18, "at 15° from [01−1]": 0.56, "at 11° from [1−1−1]": 1.5}, "electron_density_of_states_mass_mₑ": 0.69, "effective_density_of_conduction_states_at_300_K_per_cm3": 1.4e+19, "conduction_bottom_at": "near k = (0, 0.06, −0.41)", "distance_to_the_next_conduction_band_eV": 0.88, "hole_mass_mₑ": 0.7, "hole_masses_by_direction_mₑ": {"at 19° from [1−10]": 0.41, "at 16° from [101]": 0.73, "at 23° from [11−1]": 1.9}, "hole_density_of_states_mass_mₑ": 1.7, "effective_density_of_valence_states_at_300_K_per_cm3": 5.5e+19, "valence_top_at": "near k = (−0.23, 0.24, 0.41)", "distance_to_the_next_valence_band_eV": 0.44}, "ground_state": {"method": "r²SCAN+rVV10", "program": "dft", "energy_above_hull_meV_per_atom": 118, "magnetic_order": "none"}, "notes_on_the_results": {"notes": ["HSE06 puts the valence top at zone-boundary point k = (0, 0.5, 0), so the holes' masses may differ from these.", "The remaining notes are on the crystal's structure and ground state.", "Another structure of this formula, one built by analogy with a form of AgBiS₂, in space group P3_221, lies 63 meV per atom below the crystal."]}, "run_times": {"this_property": ["r²SCAN+rVV10 single point with band energies, 5 runs (8 atoms, 48 k-points): from 10 s to 28 s (both of those: bands at 320 k-points) on 16 vCPUs, summing to 1.8 min.", "r²SCAN+rVV10 single point with band energies (8 atoms, 48 k-points, bands at 2 k-points): 30 s on 4 vCPUs (Intel Xeon).", "BoltzTraP2, band interpolation and Boltzmann transport (8 atoms, 2 bands, 620 irreducible k-points): 14 s on 4 vCPUs (AMD EPYC).", "Together these used 31 vCPU-minutes."]}}